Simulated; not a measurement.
{"formula": "Ni7Pt5", "space_group": "C222", "property": "magnetic ground state among collinear orders", "method": {"name": "r²SCAN", "program": "dft", "known_error": "On metals of V to Ni other than oxides and halides in our tests, it told rightly whether a magnet has a net moment or is an antiferromagnet in 82 of 96, made strong magnets' net moments 14% too large on average, and gave moments to 13 of 22 that have no magnetic order. Its competing phases and elements may have used any of our builds. Put on one zero, their energies agreed within 0.13 meV per atom in nine of ten, but about one magnetic run in fifty ended in another state."}, "notes": ["The moments are spins alone, and a site's is that within a sphere whose radius is about 0.4 of its atom's shortest bond.", "A label such as Ni1 counts that element's sites, in the structure's order.", "The values with spin–orbit coupling rest on a further run, with no atom moved and the spins started along c. All the others leave it out.", "Moments that are too large can reverse the polarisation's sign, as they do in iron.", "Another structure of this formula, one from Alexandria in space group P2, lies 14 meV per atom below the crystal.", "In our tests r²SCAN made most magnetic metals' net moments too large, a few by over half. A weak moment can be several times too large, and even a large one may not be real."], "caution": "Some of these results are doubtful; see the notes after them.", "values": {"magnetic_order": "ferromagnetic", "kind_of_order_is_decided_in_this_method": true, "net_moment_μB_per_formula_unit": 7.05, "magnetisation_T": 0.53, "site_moments_μB": {"Ni1": 1.0, "Ni2": 1.0, "Ni3": 0.86, "Ni4": 0.87, "Pt1": 0.22, "Pt2": 0.26, "Pt3": 0.22}, "spin_polarisation_at_fermi_level_percent": -53, "with_spin_orbit": {"sizes_of_spin_moments_μB": {"Ni": {"from": 0.84, "to": 1.0}, "Pt": 0.24}, "net_spin_moment_μB_per_formula_unit": 6.99}, "without_it_on_the_same_k_points": {"sizes_of_spin_moments_μB": {"Ni": {"from": 0.87, "to": 1.01}, "Pt": 0.24}, "net_spin_moment_μB_per_formula_unit": 7.14}, "list_of_orders": [{"order": "parallel spins", "energy_meV_per_magnetic_atom": 0}, {"order": "spins opposed in all of the Ni2–Ni2 pairs at 2.53 Å, half of the Ni2–Ni3 pairs at 2.60 Å, all of the Ni3–Ni3 pairs at 2.61 Å and none of the Ni3–Ni4 pairs at 2.62 Å", "energy_meV_per_magnetic_atom": 67}, {"order": "spins opposed in none of the Ni2–Ni2 pairs at 2.53 Å, 1/4 of the Ni2–Ni3 pairs at 2.60 Å, half of the Ni3–Ni3 pairs at 2.61 Å and none of the Ni3–Ni4 pairs at 2.62 Å", "energy_meV_per_magnetic_atom": 72}]}, "structure": {"cell": {"a": 5.213, "b": 7.463, "c": 7.971}, "sites": [["Ni", "2a", 0, 0, 0], ["Ni", "4i", 0, 0, 0.3415], ["Ni", "4k", 0.25, 0.25, 0.5016], ["Ni", "4k", 0.25, 0.25, 0.8299], ["Pt", "2b", 0, 0.5, 0], ["Pt", "4j", 0, 0.5, 0.3377], ["Pt", "4k", 0.25, 0.25, 0.17]], "relaxed_in": "r²SCAN", "starting_structure": "a calculated one from the Alexandria database"}, "ground_state": {"method": "r²SCAN", "program": "dft", "energy_above_hull_meV_per_atom": 37}, "notes_on_the_results": {"notes": ["By their coarse meshes of k-points, the list's energies can be several meV off.", "The polarisation is averaged over about 0.1 eV, and is negative since it favours the minority spin.", "This is the lowest state found from 36 collinear starts. The list's distances and energies, per Ni, are from rougher runs with fewer k-points, on the structure relaxed from parallel spins. With the two compared states relaxed and with the full k-points, the best other state lies 67 meV per Ni higher. The list leaves out further states, from +74 up."]}}